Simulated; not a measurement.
{"formula": "Lu6Ge4O17", "space_group": "P2/c", "property": "surface energy and band edges", "of": {"face": "(1 0 -2)", "termination": "O, with half a plane of O at 0.18 Å and Lu at 0.48 Å beneath it as cut"}, "method": {"name": "r²SCAN on a slab, with HSE06 for the band edges that are marked so", "program": "dft", "known_error": "In our tests on ten faces, ionisation energies were on average 0.4 eV off in HSE06 and 0.8 in r²SCAN, and up to 1.1 and 1.7 too low (MgO), and seven faces' affinities 0.3 and 0.4 eV off on average, and up to 0.9 and 1.2; the surface energy is untested."}, "notes": ["The band edges are the crystal's own, and leave out the face's states in the gap.", "The cut isn't flat, but goes round some atoms.", "The cut breaks 14.3 Lu–O (2.16 to 2.26 Å) bonds per nm², for the two new faces together.", "The slab is bare and stoichiometric. A learned potential (PET-OMat) chose its cut and starting positions, from which r²SCAN relaxed it, with its middle held. A reconstruction may have been missed.", "The remaining notes are on the crystal's structure and ground state.", "The gap in r²SCAN is typically 20 to 30% too narrow, by our tests."], "caution": "Some of these results are doubtful; see the notes after them.", "values": {"surface_energy_J_per_m2": 1.2, "ionisation_energy_eV": 6.95, "electron_affinity_eV": 2.81, "ionisation_energy_hse06_eV": 7.81, "electron_affinity_hse06_eV": 2.43, "gap_at_face_eV": 3.99, "filled_surface_states_above_valence_top_eV": 0.15, "tensile_surface_stress_averaged_over_directions_N_per_m": 1.0, "outer_atoms_move_out_from_slab_middle_A": {"O": 0.01}}, "structure": {"cell": {"a": 10.89, "b": 6.868, "c": 10.528, "beta": 111.58}, "sites": [["Lu", "4g", 0.073, 0.1617, 0.4266], ["Lu", "4g", 0.3304, 0.4053, 0.6946], ["Lu", "4g", 0.4515, 0.2533, 0.0256], ["Ge", "4g", 0.117, 0.3613, 0.8967], ["Ge", "4g", 0.2764, 0.0761, 0.229], ["O", "2e", 0, 0.5296, 0.25], ["O", "4g", 0.0549, 0.1558, 0.9488], ["O", "4g", 0.1286, 0.1426, 0.2482], ["O", "4g", 0.1461, 0.4477, 0.5128], ["O", "4g", 0.2573, 0.1122, 0.6119], ["O", "4g", 0.2597, 0.3239, 0.8623], ["O", "4g", 0.344, 0.2764, 0.1722], ["O", "4g", 0.4005, 0.0222, 0.3872], ["O", "4g", 0.4855, 0.4229, 0.6126]], "relaxed_in": "r²SCAN", "starting_structure": "a measured one from the Crystallography Open Database", "slab": {"atoms": 162, "thickness_A": 15.7, "surface_cell": {"a": 6.87, "b": 20.41, "gamma": 90.0}}}, "ground_state": {"method": "r²SCAN", "program": "dft", "energy_above_hull_meV_per_atom": 14, "magnetic_order": "none"}, "notes_on_the_results": {"notes": ["The surface stress isn't converged with thickness: a thinner slab gives 0.7 N/m."]}, "run_times": {"this_property": ["The learned potential PET-OMat, first guess at the structure, which DFT may not use (54 atoms): 11 s on 4 vCPUs (Intel Xeon).", "The learned potential PET-OMat, screening and relaxations of candidate slabs, 4 runs: from 3.1 min (at most 128 atoms, 1 face) to 18 min (at most 128 atoms, 10 faces) on 16 vCPUs, summing to 34 min.", "r²SCAN relaxation in a fixed cell, 2 runs (108 atoms, cell with vacuum): 97 s (3 k-points, 9 steps) and 2.0 min (6 k-points, 7 steps) on 16 vCPUs (AMD EPYC).", "r²SCAN relaxation in a fixed cell (108 atoms, 6 k-points, cell with vacuum, 8 steps): 6 s on one H100 GPU.", "r²SCAN single point, 3 runs: from 11 s (54 atoms, 18 k-points) to 46 s (108 atoms, 3 k-points, cell with vacuum) on 16 vCPUs (AMD EPYC), summing to 71 s.", "r²SCAN single point, 3 runs: from 45 s (54 atoms, 18 k-points) to 3.3 min (108 atoms, 6 k-points, cell with vacuum) on 4 vCPUs, summing to 6.2 min.", "r²SCAN relaxation in a fixed cell, 5 runs (cell with vacuum): from 98 s (108 atoms, 6 k-points, 6 steps) to 3.5 min (162 atoms, 6 k-points, 6 steps) on 16 vCPUs (AMD EPYC), summing to 12 min.", "r²SCAN single point, 9 runs (cell with vacuum): from 21 s (108 atoms, 2 k-points) to 2.2 min (162 atoms, 6 k-points) on 16 vCPUs (AMD EPYC), summing to 9.6 min.", "r²SCAN single point with band energies, 6 runs: from 12 s (54 atoms, 12 k-points, bands at 1 k-point) to 4.8 min (162 atoms, 6 k-points, bands at 17 k-points, cell with vacuum) on 16 vCPUs (AMD EPYC), summing to 17 min.", "HSE06 single point with band energies (54 atoms, 12 k-points, bands at 2 k-points): 74 s on 32 vCPUs (AMD EPYC).", "HSE06 single point, 4 runs (108 atoms, cell with vacuum): from 2.2 min (2 k-points) to 5.5 min (4 k-points) on 16 vCPUs (AMD EPYC), summing to 14 min.", "Together these used 25 vCPU-hours and 6 s of an H100.", "These runs were for 4 cuts of its faces together."]}}